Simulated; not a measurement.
{"formula": "Ca2Al2SiO7", "space_group": "P2_1", "property": "spontaneous polarisation and its reversal", "method": {"name": "r²SCAN, by the Berry phase along a path from a relaxed non-polar structure, at 0 K", "program": "The DFT code, with our own scripts for that structure, the path, the branch and the barrier", "known_error": "In our tests on 22 ferroelectric phases, the polarisation at 0 K was typically 28% from the one measured at finite temperature and usually too high, by half or more in all five with barriers under 5 meV per atom. At worst it was 6.6 times the measured one in SrBi₂Ta₂O₉ and 3.5 times in Sn₂P₂S₆, or 1.9 and 2.3 times other published values, which we took up only after seeing those misses. No measurement tests the barrier or the field."}, "notes": ["The polarisation by this route is the change from the reference, a non-polar structure halfway to the reversed crystal, on the one branch that the Berry phase follows over 7 points of a path from there to the crystal, which are interpolated and not relaxed. It is the charge that this route carries, and one that moves other atoms, or turns whole molecules, can give another size or the opposite sign.", "The reference was relaxed with its symmetry held, and is given with its own axes, origin and order of sites.", "The ideal field comes from the path's steepest slope of the energy against the polarisation, with the whole crystal turning over at once. Real crystals switch at far lower fields, by moving the walls between domains, if they don't break down first.", "Of six far references that were found, DFT was given only the two that a learned potential, PET-OMat, chose after relaxing each itself. No value here is the potential's.", "References were sought only in the crystal's primitive cell. An antipolar order that needs a larger cell wasn't tried, and could lie far lower, even below the crystal.", "Beside a near reference, a far one is taken for the top of the polar well only where a firm path with a low barrier leads to it.", "The remaining notes are on the crystal's structure and ground state.", "The gap in r²SCAN is typically 20 to 30% too narrow, by our tests."], "caution": "Some of these results are doubtful; see the notes after them.", "values": {"spontaneous_polarisation_μC_per_cm2": null, "switching_barrier_upper_bound_meV_per_atom": 139, "polar_well_depth_upper_bound_meV_per_atom": 98.8, "ideal_switching_field_upper_bound_MV_per_cm": 639, "polarisation_by_this_route_μC_per_cm2": 9.0, "its_components_along_the_axes_μC_per_cm2": {"b": 9.0}, "quanta_between_branches_μC_per_cm2": {"b": 41.3}, "shifts_along_the_polarisation_Å": {"Ca1": -0.47, "Ca2": 0.07, "Al1": 0.16, "Al2": 0.37, "Si": 0.0, "O1": -0.06, "O2": -0.01, "O3": -0.47, "O4": 0.18, "O5": -0.11, "O6": 0.18, "O7": 0.3}, "reference_band_gap_eV": 4.98, "reference_energy_above_the_crystal_meV_per_atom": 98.8, "reference_structure": {"space_group": "P2_1/m", "cell": {"a": 5.106, "b": 7.736, "c": 7.763, "beta": 92.08}, "sites": [["Ca", "2a", 0, 0, 0], ["Ca", "2e", 0.009, 0.25, 0.5743], ["Al", "4f", 0.4268, 0.557, 0.6439], ["Si", "2e", 0.4472, 0.25, 0.9099], ["O", "2e", 0.3012, 0.25, 0.0897], ["O", "2e", 0.7321, 0.25, 0.3375], ["O", "2e", 0.7618, 0.25, 0.8976], ["O", "4f", 0.2654, 0.0278, 0.4452], ["O", "4f", 0.3178, 0.0837, 0.8019]]}}, "structure": {"cell": {"a": 5.044, "b": 7.674, "c": 7.698, "beta": 90.76}, "sites": [["Ca", "2a", 0.0042, 0, 0.3974], ["Ca", "2a", 0.0213, 0.32, 0.0721], ["Al", "2a", 0.4626, 0.5251, 0.8938], ["Al", "2a", 0.4982, 0.6662, 0.256], ["Si", "2a", 0.4472, 0.8114, 0.6068], ["O", "2a", 0.1978, 0.0247, 0.1119], ["O", "2a", 0.236, 0.3097, 0.3968], ["O", "2a", 0.2996, 0.7491, 0.425], ["O", "2a", 0.3023, 0.3338, 0.8216], ["O", "2a", 0.3077, 0.5741, 0.0902], ["O", "2a", 0.3105, 0.0008, 0.6441], ["O", "2a", 0.3204, 0.6832, 0.7535]], "relaxed_in": "r²SCAN", "starting_structure": "a calculated one from the Alexandria database"}, "ground_state": {"method": "r²SCAN", "program": "dft", "energy_above_hull_meV_per_atom": 0, "magnetic_order": "none"}, "notes_on_the_results": {"notes": ["The polarisation is given as this route's and not as the crystal's, since the route carries so little charge for its barrier that a field is unlikely to drive it.", "The shifts of the crystal's sites run from the reference to the crystal, and are measured from the mean of the O atoms. The largest shift in any direction is 1.02 Å, of Al.", "The path has a hump, 55% of the way from the crystal to the reference. It may be far smaller or absent on a better path, and another route could be easier. Without the hump, the barrier would be the reference's own height.", "The path has a gap at every point that was calculated.", "Another reference, in space group P2_1/m, lies 196 meV per atom above the crystal. Its unrelaxed path's barrier is 283 meV per atom. By that route the polarisation would be 50.3 μC/cm² along +b, since other atoms end in other places, and so more or less charge is carried across the crystal.", "The search went on to far references, which take a large shear, or a shift of over 1.2 Å for some atom or 0.56 Å as a root mean square. Their paths' values are printed only for comparison, since a real crystal may well not switch by so long a route.", "A far one, in space group P-42_1m, lies 22.6 meV per atom above the crystal. Its unrelaxed path's barrier is 554 meV per atom, and it carries 32.3 μC/cm².", "A far one, in space group Cmcm, lies 218 meV per atom above the crystal. Its unrelaxed path's barrier is 611 meV per atom, and it carries 91.5 μC/cm².", "The remaining notes are on the crystal's structure and ground state.", "Learned potentials relaxed some other structures of this formula and put them higher, and DFT didn't calculate them, so one may still be lower."]}, "run_times": {"this_property": ["r²SCAN relaxation, 8 runs (24 atoms): from 7 s (40 k-points, 2 steps) to 19 s (36 k-points, 12 steps) on 16 vCPUs (AMD EPYC), summing to 1.7 min.", "r²SCAN single point, 2 runs (24 atoms): 12 s (128 k-points) and 12 s (144 k-points) on 16 vCPUs (AMD EPYC).", "r²SCAN single point (24 atoms, 144 k-points): 24 s on 4 vCPUs (AMD EPYC).", "r²SCAN single point with band energies, 6 runs (24 atoms): from 8 s (36 k-points, bands at 20 k-points) to 21 s (36 k-points, bands at 99 k-points) on 16 vCPUs (AMD EPYC), summing to 85 s.", "r²SCAN single point with band energies, 2 runs (24 atoms, 45 k-points): 15 s (bands at 11 k-points) and 19 s (bands at 8 k-points) on 4 vCPUs (AMD EPYC).", "r²SCAN single point with Berry-phase polarisation, 27 runs (24 atoms): from 10 s (80 k-points) to 17 s (100 k-points) on 16 vCPUs (AMD EPYC), summing to 6.0 min.", "r²SCAN single point with Berry-phase polarisation, 7 runs (24 atoms): from 22 s (100 k-points) to 35 s (80 k-points) on 4 vCPUs (AMD EPYC), summing to 3.5 min.", "The learned potential PET-OMat, screening of polarisation-switching paths (24 atoms, 6 paths): 54 s on 4 vCPUs (AMD EPYC).", "Together these used 2.9 vCPU-hours."]}}